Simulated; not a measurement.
{"formula": "K2PaTiTe4", "space_group": "P2/m", "property": "magnetic ground state among collinear orders", "method": {"name": "r²SCAN+rVV10", "program": "dft", "known_error": "On compounds of Ce, Yb and the actinides in our tests, it told rightly whether a magnet has a net moment or is an antiferromagnet in 29 of 41, and gave moments to 30 of 43 that have no magnetic order. Its competing phases and elements may have used any of our builds. Put on one zero, their energies agreed within 0.13 meV per atom in nine of ten, but about one magnetic run in fifty ended in another state."}, "notes": ["The moments are spins alone, and a site's is that within a sphere whose radius is about 0.4 of its atom's shortest bond.", "A label such as Te1 counts that element's sites, in the structure's order.", "The values with spin–orbit coupling rest on a further run, with no atom moved and the spins started along c. All the others leave it out.", "Few compounds of Pa have been made, so a missing competing phase is likelier than usual.", "A partly filled 5f shell has several states in r²SCAN, and a calculation can end in one that is up to 0.1 eV per atom above the lowest, with another gap and another ranking of the magnetic orders. In our tests, r²SCAN's volumes for metals with moments on uranium, plutonium or americium ran from 6% too small to 15% too large.", "DFT can miss strong correlation in the 5f bands of protactinium, so the real states at the Fermi level may be quite different.", "The ground state's two gaps alone don't show whether spin–orbit coupling has inverted the bands.", "r²SCAN+rVV10 can give a metal moments that are too large, or that the real one lacks, and can choose the wrong order."], "caution": "Some of these results are doubtful; see the notes after them.", "structure": {"cell": {"a": 7.422, "b": 4.314, "c": 8.591, "beta": 106.88}, "sites": [["K", "1a", 0, 0, 0], ["K", "1e", 0.5, 0.5, 0], ["Pa", "1f", 0, 0.5, 0.5], ["Ti", "1g", 0.5, 0, 0.5], ["Te", "2m", 0.2509, 0, 0.7139], ["Te", "2n", 0.2793, 0.5, 0.2988]], "relaxed_in": "r²SCAN+rVV10", "starting_structure": "a calculated one from the Alexandria database"}, "values": {"magnetic_order": "antiferromagnetic", "kind_of_order_is_decided_in_this_method": false, "net_moment_μB_per_formula_unit": 0.0, "site_moments_μB": {"Pa": [1.12, -1.12], "Ti": [1.42, -1.42], "Te1": [0.04, -0.04], "Te2": [0.05, -0.05]}, "with_spin_orbit": {"sizes_of_spin_moments_μB": {"Pa": 1.02, "Ti": 1.43}}, "without_it_on_the_same_k_points": {"sizes_of_spin_moments_μB": {"Pa": 1.12, "Ti": 1.42}}, "list_of_orders": [{"order": "the ground state's order (spins opposed in none of the Pa–Ti pairs at 4.29 Å, none of the Ti–Ti pairs at 4.31 Å and all of the Pa–Ti pairs at 8.59 Å)", "energy_meV_per_magnetic_atom": -1.1}, {"order": "parallel spins", "energy_meV_per_magnetic_atom": 0}, {"order": "spins opposed in half of the Pa–Ti pairs at 4.29 Å, none of the Ti–Ti pairs at 4.31 Å and half of the Pa–Ti pairs at 8.59 Å", "energy_meV_per_magnetic_atom": 35}, {"order": "spins opposed in all of the Pa–Ti pairs at 4.29 Å, none of the Ti–Ti pairs at 4.31 Å and none of the Pa–Ti pairs at 8.59 Å (0.6 μB on Pa)", "energy_meV_per_magnetic_atom": 57}, {"order": "Pa opposed to Ti (spins opposed in all of the Pa–Ti pairs at 4.29 Å, none of the Ti–Ti pairs at 4.31 Å and all of the Pa–Ti pairs at 8.59 Å) (0.6 μB on Pa)", "energy_meV_per_magnetic_atom": 58}]}, "ground_state": {"method": "r²SCAN+rVV10", "program": "dft", "energy_above_hull_meV_per_atom": 37}, "notes_on_the_results": {"notes": ["By their coarse meshes of k-points, the list's energies can be several meV off.", "The moments on protactinium are the spins alone, without the orbital moment, which opposes the spin and is usually as large or larger. The real moments on protactinium, and their order, may be quite different, and in many such metals they vanish.", "The magnetic order is undecided, since the lowest states are too close to rank with confidence. One of them has a net moment of 3.0 μB per formula unit, and the values are for another. Spins are parallel out to 7.46 Å, and opposed in all of the Pa–Ti pairs at 8.59 Å and in 1/3 of the Pa–Pa pairs at 8.59 Å. The spins form alternating (001) layers, 8.2 Å apart.", "This is the lowest state found from ten collinear starts. The list's distances and energies, per Pa or Ti atom, are from rougher runs with fewer k-points, on the structure relaxed from parallel spins. With the full k-points, and relaxed only where that promised a gain, this state lies 1.0 meV per Pa or Ti atom below parallel spins. Relaxing this order promised next to no gain, so its structure is the one to which the parallel start relaxed. The list leaves out further states, from +40 up.", "The ground state's bands, in r²SCAN+rVV10, touch or overlap only slightly, and that functional can close a real gap."]}}